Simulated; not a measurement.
{"formula": "Li2SiO3", "space_group": "Cmc2_1", "property": "large polarons", "method": {"name": "r²SCAN, by Fröhlich's model and Feynman's solution of it, from the band masses, the Born charges and the vibrations at Γ", "program": "dft", "known_error": "In our tests on six simple semiconductors and halides, the electrons' coupling lay within 20% of the value that follows from measurements in five (listed by Devreese, arXiv:cond-mat/0004497) and was half of it in CuCl (whose measured phonon we took from memory), and holes, edges of d or f bands and compounds of Pb, Bi or Po weren't tested."}, "notes": ["Masses are in electron masses, at the polar phonons' energy from each band edge, and α is the Fröhlich coupling. The model leaves out short-range forces, which can trap a carrier whatever its α.", "Here k is in the reciprocal vectors of the cell that is given.", "The remaining notes are on the crystal's structure and ground state.", "The gap in r²SCAN is typically 20 to 30% too narrow, by our tests."], "caution": "Some of these results are doubtful; see the notes after them.", "values": {"electron_frohlich_coupling": 2.08, "electron_polaron_binding_meV": 196, "electron_polaron_mass_m_e": 0.84, "hole_frohlich_coupling": 4.62, "hole_polaron_binding_meV": 452, "hole_polaron_mass_m_e": 9.8, "mean_longitudinal_polar_phonon_meV": 91}, "structure": {"cell": {"a": 9.353, "b": 5.364, "c": 4.665}, "sites": [["Li", "8b", 0.1741, 0.1562, 0], ["Si", "4a", 0, 0.3281, 0.4959], ["O", "4a", 0, 0.3845, 0.8503], ["O", "8b", 0.1452, 0.1901, 0.4128]], "relaxed_in": "r²SCAN", "starting_structure": "a measured one from the Crystallography Open Database"}, "ground_state": {"method": "r²SCAN", "program": "dft", "energy_above_hull_meV_per_atom": 0, "magnetic_order": "none"}, "notes_on_the_results": {"notes": ["ε∞ is 2.56 and ε₀ is 6.05, and 1/ε∞ − 1/ε₀, as a mean over directions, is 0.224. The longitudinal polar modes that screen most lie between 58 and 138 meV.", "Electrons, at Γ: the conductivity mass is 0.56, and α uses ⟨√m⟩² = 0.57. Summed over the polar modes, α is 2.08, and with a mean phonon of 91 meV the length √(ħ/2mω) is 8.6 Å. The polaron is bound by 196 meV, and its mass is 0.84.", "Holes, at the zone-boundary point k = (0, 0, 0.5): the conductivity mass is 2.8, and α uses ⟨√m⟩² = 2.8, over 2 bands. Summed over the polar modes, α is 4.62, and with a mean phonon of 91 meV the length √(ħ/2mω) is 3.9 Å. The polaron is bound by 452 meV, and its mass is 9.8. The bands' mixing, which is left out, would make the polaron heavier. By direction and band, the masses run from about 1.5 to 6.2 or more, so one mass stands for them only roughly. So heavy a carrier, with so short a length, may really be a small polaron, which this model doesn't describe."]}, "run_times": {"this_property": ["r²SCAN DFPT Γ-point phonons, permittivity and Born charges with their ground state (12 atoms, 96 k-points, further k-points of its own for the field's response): 29 s on 4 vCPUs (AMD EPYC 9R45).", "r²SCAN single point with band energies, 3 runs (12 atoms, 96 k-points): from 4 s (bands at 7 k-points) to 15 s (bands at 56 k-points) on 4 vCPUs, summing to 26 s.", "Together these used 3.7 vCPU-minutes."]}}